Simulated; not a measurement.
{"material": "amorphous Nb₀.₈Y₀.₂O₂.₃ on Ga₂AsSb", "family": "amorphous insulators on silicon, germanium and other cubic channels", "design": {"channel": "Ga2AsSb", "host": "Nb", "guest": "Y", "share": 0.2, "nitrogen": 0}, "what": "one periodic stack of amorphous Nb₀.₈Y₀.₂O₂.₃ and Ga₂AsSb(001), with two interfaces", "formula": "Ga48Nb32Y8As20O104Sb20", "method": "A stack is periodic, with two abrupt interfaces on Ga₂AsSb(001), and has no native oxide, interlayer, hydrogen or fixed charge. Both of the channel's faces end in Ga. The insulator has just enough extra anions to take the electrons of the faces' cut bonds. The channel is an unstrained, ordered cell of eight atoms, and not a random alloy. The insulator was melted and quenched between the faces by the learned potential PET-MAD, with every mass set to 25 u, under restraints that keep the channel whole, its back bonds free of anions, the anions apart and the film unpolarised. Then r²SCAN relaxed it for up to about eight steps at one k-point, with the channel's inner planes held, and lined up the two sides by the potentials at their atoms. The insulator's edges are medians over 6 cells of the glass alone, which PET-MAD quenched and r²SCAN relaxed. They are from PBE0 with 1/ε∞ of exact exchange, in one snapshot of PET-MAD's zero-point and 300 K vibrations. The channel's edges are HSE06's at r²SCAN's lattice, with the valence edge raised as spin–orbit coupling raises r²SCAN's. The code is our DFT code, but for the channel's lattice and spin–orbit shift and the glass's ε∞, which are VASP's.", "check_against_measurements": {"summary": "This method failed its check, against internal photoemission from one group on 12 channels and photoemission from seven groups on silicon. Between channels, a change in the insulator's conduction edge over the channel's valence edge was 0.68 eV off (root mean square), where 0.5 was allowed and predicting no change gives 0.70. A change of insulator was 0.69 eV off for electrons, against 0.64, and 0.87 for holes, against 0.92. Without silica, both were about twice as far off as predicting no change. Against internal photoemission, the conduction edges of insulators other than silica lay 0.5 eV too low on silicon, on average, and 0.5 eV too high on germanium. Barriers for holes were 0.7 eV too high on average, and Al₂O₃'s and HfO₂'s on silicon 0.9 to 2.3 eV too high. Nine of the alloy channels weren't compared, SiGe among them. The channel's gap, which the barrier for electrons subtracts, is unchecked, as are the density, the permittivity and the bonds.", "properties": {}}, "caveats": ["The potential feels no long-range field, and it sets where the ions near the interface end up, and so the interface's dipole. Melting eight pairs again in r²SCAN moved their mean barriers by up to 0.7 eV, and the standard errors leave that out.", "A stack has a gap if r²SCAN gives it over 0.3 eV at its one k-point. The others are averaged in, and the mean is unsound if they are the majority.", "By our own rule, a cell is partly crystallised if its cations' strongest Bragg peak is over half a perfect crystal's. Glassy ones have 0.15 to 0.4 of it, and some lie between.", "The hybrid's gaps of these glasses can miss those of real films by about 2 eV either way. Silica's is 9.9 eV against a measured 8.9 (Afanas'ev and Stesmans, 2000)."], "this_stack": {"electron_barrier_ev": 1.47, "hole_barrier_ev": 3.428, "r2scan_gap_at_one_k_point_ev": 1.229}, "mean_of_all_stacks": {"electron_barrier_ev": 1.167, "hole_barrier_ev": 3.73, "percent_with_a_gap": 100.0}, "partly_crystallised": false, "strongest_bragg_peak_of_the_cations": 0.241, "mean_atom_of_the_channel_faces": {"bonds_to_insulator_anions": 2.0, "bonds_to_insulator_cations": 0.125, "bonds_along_the_face": 0.0, "share_with_under_four_bonds": 0.062}, "largest_force_left_ev_angstrom": 0.331, "quench_ps": 13.8, "structure_from_learned_potential": {"lattice_angstrom": [[11.814, 0.0, 0.0], [0.0, 11.814, 0.0], [0.0, 0.0, 36.149]], "sites_fractional": [["Ga", 0.0432, 0.0241, 0.412], ["Ga", 0.2172, 0.2269, 0.3974], ["Ga", 0.0212, 0.5296, 0.4126], ["Ga", 0.229, 0.7617, 0.4112], ["Ga", 0.5506, 0.0096, 0.4164], ["Ga", 0.7206, 0.2363, 0.4051], ["Ga", 0.5519, 0.5257, 0.413], ["Ga", 0.7266, 0.7345, 0.4006], ["As", 0.1237, 0.3889, 0.3696], ["Sb", 0.3888, 0.1154, 0.3724], ["As", 0.1305, 0.885, 0.3662], ["Sb", 0.3768, 0.6251, 0.3763], ["As", 0.6224, 0.3794, 0.3659], ["Sb", 0.8793, 0.1206, 0.372], ["As", 0.6221, 0.8785, 0.3666], ["Sb", 0.875, 0.6133, 0.3647], ["Ga", 0.0048, 0.2508, 0.3289], ["Ga", 0.2484, 0.0063, 0.3269], ["Ga", 0.0106, 0.7513, 0.3275], ["Ga", 0.2479, 0.5062, 0.3286], ["Ga", 0.5058, 0.2491, 0.3279], ["Ga", 0.7448, 0.0019, 0.3277], ["Ga", 0.5017, 0.7487, 0.329], ["Ga", 0.7375, 0.494, 0.3248], ["As", 0.125, 0.125, 0.2859], ["Sb", 0.375, 0.375, 0.2859], ["As", 0.125, 0.625, 0.2859], ["Sb", 0.375, 0.875, 0.2859], ["As", 0.625, 0.125, 0.2859], ["Sb", 0.875, 0.375, 0.2859], ["As", 0.625, 0.625, 0.2859], ["Sb", 0.875, 0.875, 0.2859], ["Ga", 0.0087, 0.0, 0.2451], ["Ga", 0.2413, 0.25, 0.2451], ["Ga", 0.0087, 0.5, 0.2451], ["Ga", 0.2413, 0.75, 0.2451], ["Ga", 0.5087, 0.0, 0.2451], ["Ga", 0.7413, 0.25, 0.2451], ["Ga", 0.5087, 0.5, 0.2451], ["Ga", 0.7413, 0.75, 0.2451], ["As", 0.125, 0.375, 0.2042], ["Sb", 0.375, 0.125, 0.2042], ["As", 0.125, 0.875, 0.2042], ["Sb", 0.375, 0.625, 0.2042], ["As", 0.625, 0.375, 0.2042], ["Sb", 0.875, 0.125, 0.2042], ["As", 0.625, 0.875, 0.2042], ["Sb", 0.875, 0.625, 0.2042], ["Ga", 0.0087, 0.25, 0.1634], ["Ga", 0.2413, 0.0, 0.1634], ["Ga", 0.0087, 0.75, 0.1634], ["Ga", 0.2413, 0.5, 0.1634], ["Ga", 0.5087, 0.25, 0.1634], ["Ga", 0.7413, 0.0, 0.1634], ["Ga", 0.5087, 0.75, 0.1634], ["Ga", 0.7413, 0.5, 0.1634], ["As", 0.125, 0.125, 0.1225], ["Sb", 0.375, 0.375, 0.1225], ["As", 0.125, 0.625, 0.1225], ["Sb", 0.375, 0.875, 0.1225], ["As", 0.625, 0.125, 0.1225], ["Sb", 0.875, 0.375, 0.1225], ["As", 0.625, 0.625, 0.1225], ["Sb", 0.875, 0.875, 0.1225], ["Ga", 0.0099, 0.0019, 0.0814], ["Ga", 0.2359, 0.2498, 0.0803], ["Ga", 0.003, 0.5103, 0.0821], ["Ga", 0.2374, 0.7506, 0.0812], ["Ga", 0.5002, 0.0083, 0.0824], ["Ga", 0.7376, 0.2514, 0.0831], ["Ga", 0.5086, 0.5048, 0.0814], ["Ga", 0.7363, 0.7526, 0.0804], ["As", 0.1204, 0.3898, 0.0426], ["Sb", 0.3614, 0.1165, 0.0379], ["As", 0.1175, 0.8717, 0.0398], ["Sb", 0.3874, 0.644, 0.0408], ["As", 0.6264, 0.3763, 0.0422], ["Sb", 0.8792, 0.1371, 0.043], ["As", 0.6121, 0.8828, 0.0436], ["Sb", 0.8714, 0.6283, 0.0373], ["Ga", 0.9776, 0.2947, 0.0037], ["Ga", 0.2597, 0.9526, 0.9969], ["Ga", 0.9997, 0.7581, 0.9936], ["Ga", 0.2624, 0.5005, 0.0066], ["Ga", 0.4773, 0.279, 0.0072], ["Ga", 0.7254, 0.0201, 0.01], ["Ga", 0.4952, 0.786, 0.9927], ["Ga", 0.7678, 0.4667, 0.9994], ["O", 0.2245, 0.9192, 0.7541], ["O", 0.0131, 0.3259, 0.8513], ["O", 0.0564, 0.9122, 0.8602], ["Nb", 0.4463, 0.5014, 0.8594], ["Nb", 0.1212, 0.9529, 0.6434], ["O", 0.1792, 0.3688, 0.9016], ["O", 0.9238, 0.8286, 0.5704], ["O", 0.9107, 0.5849, 0.5428], ["O", 0.1024, 0.5182, 0.8351], ["Y", 0.9905, 0.5168, 0.73], ["O", 0.0762, 0.6918, 0.4219], ["O", 0.0527, 0.6391, 0.6021], ["O", 0.8871, 0.6931, 0.4819], ["O", 0.7528, 0.6546, 0.822], ["O", 0.3545, 0.1367, 0.7564], ["O", 0.0192, 0.9355, 0.4542], ["O", 0.9756, 0.8772, 0.646], ["Nb", 0.7506, 0.8752, 0.9355], ["Nb", 0.3463, 0.0258, 0.8744], ["O", 0.8371, 0.896, 0.8907], ["Nb", 0.1304, 0.1308, 0.9323], ["Y", 0.8774, 0.9851, 0.6025], ["O", 0.8434, 0.8198, 0.4224], ["O", 0.8377, 0.8538, 0.8195], ["O", 0.5205, 0.7538, 0.5947], ["O", 0.7703, 0.1635, 0.8445], ["Nb", 0.6561, 0.3663, 0.4796], ["O", 0.2712, 0.9607, 0.8323], ["O", 0.0536, 0.0498, 0.6123], ["Nb", 0.6083, 0.6282, 0.931], ["Y", 0.9121, 0.4741, 0.8252], ["Y", 0.9583, 0.3371, 0.9136], ["O", 0.8119, 0.391, 0.8779], ["O", 0.6529, 0.3387, 0.6671], ["O", 0.1582, 0.0023, 0.9596], ["Y", 0.2947, 0.7129, 0.9301], ["O", 0.3925, 0.9671, 0.7014], ["O", 0.1319, 0.1407, 0.426], ["O", 0.4413, 0.0492, 0.9199], ["O", 0.9978, 0.3628, 0.7705], ["O", 0.5869, 0.0842, 0.669], ["O", 0.1014, 0.8158, 0.6984], ["O", 0.7854, 0.0825, 0.5577], ["Y", 0.915, 0.0355, 0.8537], ["O", 0.3665, 0.3864, 0.9945], ["Nb", 0.8044, 0.7523, 0.8579], ["O", 0.894, 0.6975, 0.717], ["Nb", 0.1185, 0.7853, 0.753], ["O", 0.6597, 0.9932, 0.9234], ["O", 0.3308, 0.4059, 0.8359], ["O", 0.2528, 0.5125, 0.9542], ["O", 0.5554, 0.0109, 0.5389], ["Nb", 0.1643, 0.3873, 0.8495], ["O", 0.6453, 0.2305, 0.9039], ["O", 0.6433, 0.5028, 0.7369], ["Nb", 0.6951, 0.485, 0.6874], ["Nb", 0.9695, 0.7885, 0.4498], ["O", 0.1764, 0.9572, 0.5171], ["O", 0.709, 0.7718, 0.7532], ["O", 0.225, 0.8707, 0.6154], ["Y", 0.719, 0.6664, 0.5122], ["O", 0.6562, 0.6007, 0.6554], ["O", 0.5359, 0.4268, 0.4531], ["O", 0.8036, 0.1394, 0.6376], ["O", 0.0196, 0.4993, 0.4628], ["O", 0.6256, 0.113, 0.9841], ["O", 0.2731, 0.8127, 0.4566], ["O", 0.3916, 0.8603, 0.5363], ["O", 0.7193, 0.8831, 0.6172], ["Nb", 0.0188, 0.6651, 0.9188], ["Nb", 0.2395, 0.8307, 0.5081], ["O", 0.4653, 0.6535, 0.9511], ["O", 0.8693, 0.3726, 0.9765], ["O", 0.6316, 0.7825, 0.9624], ["O", 0.4148, 0.3954, 0.9026], ["O", 0.126, 0.6334, 0.7476], ["Nb", 0.6436, 0.1298, 0.5496], ["O", 0.8942, 0.5815, 0.7765], ["O", 0.0922, 0.7342, 0.4963], ["Nb", 0.7014, 0.2932, 0.8576], ["O", 0.6894, 0.5372, 0.9617], ["O", 0.2382, 0.736, 0.5542], ["O", 0.5396, 0.7105, 0.5039], ["O", 0.9081, 0.7524, 0.9477], ["O", 0.3578, 0.8476, 0.9756], ["O", 0.9267, 0.6624, 0.8712], ["O", 0.5832, 0.5361, 0.8902], ["Nb", 0.264, 0.0451, 0.7285], ["O", 0.9972, 0.1356, 0.9014], ["O", 0.9834, 0.1169, 0.8045], ["O", 0.0408, 0.2388, 0.961], ["Nb", 0.1972, 0.585, 0.5857], ["Y", 0.397, 0.2433, 0.8051], ["Nb", 0.6054, 0.4401, 0.7856], ["Nb", 0.0252, 0.5905, 0.5051], ["O", 0.1732, 0.764, 0.8061], ["O", 0.3664, 0.617, 0.8773], ["O", 0.699, 0.8546, 0.5107], ["O", 0.227, 0.4507, 0.6003], ["O", 0.4385, 0.1139, 0.8455], ["O", 0.6256, 0.1376, 0.4281], ["O", 0.1476, 0.7083, 0.8897], ["O", 0.7439, 0.3885, 0.8071], ["O", 0.6271, 0.241, 0.5126], ["Nb", 0.8343, 0.7381, 0.7741], ["O", 0.9758, 0.8301, 0.7663], ["O", 0.7643, 0.3274, 0.4455], ["O", 0.3235, 0.6648, 0.611], ["O", 0.8532, 0.6946, 0.6368], ["O", 0.0008, 0.5165, 0.9251], ["O", 0.733, 0.6755, 0.5767], ["Nb", 0.9766, 0.7242, 0.6751], ["O", 0.5706, 0.8124, 0.6676], ["O", 0.426, 0.9366, 0.6195], ["O", 0.5185, 0.9289, 0.4584], ["O", 0.1919, 0.0462, 0.6791], ["O", 0.2244, 0.1148, 0.8881], ["Nb", 0.3181, 0.3665, 0.9403], ["Nb", 0.1843, 0.8359, 0.8509], ["Nb", 0.9038, 0.6875, 0.5862], ["O", 0.7101, 0.4792, 0.5074], ["O", 0.3092, 0.8638, 0.8918], ["Nb", 0.6654, 0.1946, 0.6432], ["O", 0.4771, 0.2568, 0.956], ["O", 0.8432, 0.468, 0.6929], ["O", 0.5184, 0.5459, 0.8126], ["O", 0.816, 0.9391, 0.977], ["Nb", 0.4968, 0.9459, 0.6642], ["O", 0.0483, 0.5909, 0.6759], ["Nb", 0.6562, 0.7427, 0.6205], ["Nb", 0.5654, 0.1343, 0.936], ["O", 0.513, 0.3333, 0.7674], ["O", 0.5551, 0.3404, 0.8382], ["Nb", 0.3569, 0.8035, 0.5887], ["O", 0.6513, 0.6338, 0.4302], ["Nb", 0.5466, 0.8654, 0.5048], ["O", 0.1174, 0.7068, 0.9619], ["O", 0.1414, 0.5395, 0.5349], ["O", 0.6, 0.2015, 0.5959], ["Nb", 0.0682, 0.2226, 0.7816], ["O", 0.1315, 0.1517, 0.7413], ["O", 0.1979, 0.2603, 0.8108], ["O", 0.696, 0.7361, 0.8992], ["O", 0.2548, 0.2227, 0.9505]]}, "structure_after_r2scan": {"lattice_angstrom": [[11.814, 0.0, 0.0], [0.0, 11.814, 0.0], [0.0, 0.0, 36.149]], "sites_fractional": [["Ga", 0.0416, 0.02, 0.4105], ["Ga", 0.217, 0.2279, 0.3971], ["Ga", 0.0214, 0.5275, 0.4123], ["Ga", 0.2289, 0.7578, 0.4088], ["Ga", 0.5494, 0.0089, 0.414], ["Ga", 0.7201, 0.237, 0.4042], ["Ga", 0.5512, 0.5235, 0.4118], ["Ga", 0.7305, 0.7316, 0.3984], ["As", 0.1243, 0.3893, 0.3692], ["Sb", 0.3873, 0.1162, 0.3721], ["As", 0.1301, 0.884, 0.365], ["Sb", 0.3774, 0.6234, 0.3756], ["As", 0.6214, 0.3782, 0.3651], ["Sb", 0.8785, 0.1206, 0.3721], ["As", 0.6249, 0.8779, 0.3658], ["Sb", 0.8766, 0.6097, 0.3636], ["Ga", 0.0043, 0.2496, 0.3289], ["Ga", 0.2486, 0.0069, 0.3265], ["Ga", 0.0101, 0.7501, 0.3272], ["Ga", 0.2486, 0.5065, 0.3281], ["Ga", 0.5049, 0.2479, 0.3274], ["Ga", 0.7458, 0.0028, 0.3273], ["Ga", 0.5027, 0.7482, 0.3288], ["Ga", 0.7366, 0.4923, 0.3243], ["As", 0.125, 0.125, 0.2859], ["Sb", 0.375, 0.375, 0.2859], ["As", 0.125, 0.625, 0.2859], ["Sb", 0.375, 0.875, 0.2859], ["As", 0.625, 0.125, 0.2859], ["Sb", 0.875, 0.375, 0.2859], ["As", 0.625, 0.625, 0.2859], ["Sb", 0.875, 0.875, 0.2859], ["Ga", 0.0087, 0.0, 0.2451], ["Ga", 0.2413, 0.25, 0.2451], ["Ga", 0.0087, 0.5, 0.2451], ["Ga", 0.2413, 0.75, 0.2451], ["Ga", 0.5087, 0.0, 0.2451], ["Ga", 0.7413, 0.25, 0.2451], ["Ga", 0.5087, 0.5, 0.2451], ["Ga", 0.7413, 0.75, 0.2451], ["As", 0.125, 0.375, 0.2042], ["Sb", 0.375, 0.125, 0.2042], ["As", 0.125, 0.875, 0.2042], ["Sb", 0.375, 0.625, 0.2042], ["As", 0.625, 0.375, 0.2042], ["Sb", 0.875, 0.125, 0.2042], ["As", 0.625, 0.875, 0.2042], ["Sb", 0.875, 0.625, 0.2042], ["Ga", 0.0087, 0.25, 0.1634], ["Ga", 0.2413, 0.0, 0.1634], ["Ga", 0.0087, 0.75, 0.1634], ["Ga", 0.2413, 0.5, 0.1634], ["Ga", 0.5087, 0.25, 0.1634], ["Ga", 0.7413, 0.0, 0.1634], ["Ga", 0.5087, 0.75, 0.1634], ["Ga", 0.7413, 0.5, 0.1634], ["As", 0.125, 0.125, 0.1225], ["Sb", 0.375, 0.375, 0.1225], ["As", 0.125, 0.625, 0.1225], ["Sb", 0.375, 0.875, 0.1225], ["As", 0.625, 0.125, 0.1225], ["Sb", 0.875, 0.375, 0.1225], ["As", 0.625, 0.625, 0.1225], ["Sb", 0.875, 0.875, 0.1225], ["Ga", 0.0142, 0.9985, 0.0812], ["Ga", 0.2393, 0.2448, 0.08], ["Ga", 0.0055, 0.5075, 0.0814], ["Ga", 0.2392, 0.7508, 0.0803], ["Ga", 0.5025, 0.004, 0.0822], ["Ga", 0.7434, 0.247, 0.084], ["Ga", 0.5101, 0.5038, 0.0816], ["Ga", 0.7398, 0.7484, 0.0803], ["As", 0.1211, 0.3808, 0.0416], ["Sb", 0.3643, 0.1092, 0.0366], ["As", 0.1238, 0.8749, 0.0367], ["Sb", 0.3886, 0.6412, 0.0398], ["As", 0.6355, 0.3754, 0.044], ["Sb", 0.8797, 0.1291, 0.0431], ["As", 0.614, 0.8754, 0.0432], ["Sb", 0.8762, 0.6281, 0.0358], ["Ga", 0.9796, 0.2809, 0.0031], ["Ga", 0.2657, 0.9543, 0.9908], ["Ga", 0.0048, 0.7588, 0.9923], ["Ga", 0.267, 0.4896, 0.0077], ["Ga", 0.4944, 0.2673, 0.0114], ["Ga", 0.7303, 0.0093, 0.0099], ["Ga", 0.4983, 0.7798, 0.9915], ["Ga", 0.7707, 0.4655, 1.0], ["O", 0.2235, 0.8989, 0.7534], ["O", 0.0117, 0.2701, 0.8304], ["O", 0.054, 0.8884, 0.8545], ["Nb", 0.435, 0.475, 0.8598], ["Nb", 0.1292, 0.9607, 0.6333], ["O", 0.1226, 0.3148, 0.8968], ["O", 0.9152, 0.8319, 0.5687], ["O", 0.9054, 0.5871, 0.5441], ["O", 0.0862, 0.4739, 0.8369], ["Y", 0.9936, 0.4968, 0.7254], ["O", 0.079, 0.6867, 0.4199], ["O", 0.0514, 0.6493, 0.6025], ["O", 0.8908, 0.695, 0.4834], ["O", 0.758, 0.6364, 0.8193], ["O", 0.3562, 0.1095, 0.7538], ["O", 0.0224, 0.9316, 0.453], ["O", 0.9999, 0.8695, 0.6427], ["Nb", 0.7518, 0.8633, 0.9339], ["Nb", 0.3509, 0.015, 0.875], ["O", 0.8284, 0.886, 0.887], ["Nb", 0.1266, 0.1364, 0.9252], ["Y", 0.8712, 0.9854, 0.6026], ["O", 0.8511, 0.8102, 0.4215], ["O", 0.8327, 0.8383, 0.8159], ["O", 0.5231, 0.745, 0.595], ["O", 0.7624, 0.1409, 0.8409], ["Nb", 0.657, 0.3695, 0.479], ["O", 0.2659, 0.9571, 0.8329], ["O", 0.045, 0.0602, 0.6078], ["Nb", 0.6092, 0.6131, 0.9286], ["Y", 0.9113, 0.4265, 0.815], ["Y", 0.9437, 0.3463, 0.9192], ["O", 0.8241, 0.3645, 0.8719], ["O", 0.6465, 0.3301, 0.6677], ["O", 0.1738, 0.0103, 0.9524], ["Y", 0.2976, 0.7014, 0.9299], ["O", 0.3897, 0.9404, 0.701], ["O", 0.1281, 0.139, 0.4233], ["O", 0.4406, 0.05, 0.9219], ["O", 0.9901, 0.3354, 0.7609], ["O", 0.5832, 0.0724, 0.6719], ["O", 0.1054, 0.7878, 0.7013], ["O", 0.7795, 0.0801, 0.5584], ["Y", 0.9143, 0.0138, 0.8473], ["O", 0.385, 0.382, 0.0011], ["Nb", 0.802, 0.739, 0.8551], ["O", 0.8993, 0.6858, 0.7143], ["Nb", 0.1286, 0.7559, 0.7549], ["O", 0.6579, 0.9838, 0.9229], ["O", 0.3184, 0.3762, 0.8364], ["O", 0.2657, 0.4922, 0.955], ["O", 0.5515, 0.0172, 0.5353], ["Nb", 0.1535, 0.3409, 0.8464], ["O", 0.6522, 0.2189, 0.9037], ["O", 0.6368, 0.4852, 0.7377], ["Nb", 0.6895, 0.4748, 0.6881], ["Nb", 0.9757, 0.7843, 0.4496], ["O", 0.1758, 0.933, 0.5166], ["O", 0.7144, 0.7513, 0.7499], ["O", 0.2302, 0.889, 0.6006], ["Y", 0.7211, 0.6714, 0.5132], ["O", 0.6565, 0.589, 0.6548], ["O", 0.5359, 0.4248, 0.4519], ["O", 0.7972, 0.1325, 0.6392], ["O", 0.0179, 0.4963, 0.4625], ["O", 0.6308, 0.1039, 0.9844], ["O", 0.2752, 0.8054, 0.4546], ["O", 0.3952, 0.8591, 0.5348], ["O", 0.7163, 0.8808, 0.6198], ["Nb", 0.0213, 0.6641, 0.9174], ["Nb", 0.2474, 0.8127, 0.5061], ["O", 0.4679, 0.6401, 0.9491], ["O", 0.8707, 0.367, 0.9776], ["O", 0.632, 0.7725, 0.96], ["O", 0.4081, 0.3693, 0.9013], ["O", 0.1326, 0.604, 0.7474], ["Nb", 0.6394, 0.1322, 0.5497], ["O", 0.8922, 0.5547, 0.7719], ["O", 0.0995, 0.7199, 0.4949], ["Nb", 0.7004, 0.2714, 0.8551], ["O", 0.6944, 0.5263, 0.9596], ["O", 0.2689, 0.7044, 0.5497], ["O", 0.5421, 0.7128, 0.5023], ["O", 0.9127, 0.7548, 0.946], ["O", 0.3622, 0.8413, 0.9725], ["O", 0.9304, 0.6656, 0.8716], ["O", 0.5764, 0.5177, 0.8892], ["Nb", 0.2587, 0.0247, 0.7269], ["O", 0.0043, 0.1031, 0.8952], ["O", 0.9705, 0.0796, 0.7935], ["O", 0.0265, 0.2212, 0.9583], ["Nb", 0.197, 0.5901, 0.5862], ["Y", 0.3925, 0.2137, 0.8037], ["Nb", 0.5932, 0.4172, 0.7849], ["Nb", 0.021, 0.5841, 0.5057], ["O", 0.1955, 0.7418, 0.8062], ["O", 0.3595, 0.5933, 0.8772], ["O", 0.6995, 0.8597, 0.5095], ["O", 0.2385, 0.4597, 0.6013], ["O", 0.45, 0.0848, 0.844], ["O", 0.6239, 0.1365, 0.4255], ["O", 0.1528, 0.6992, 0.8889], ["O", 0.7347, 0.3619, 0.8041], ["O", 0.6303, 0.2509, 0.5151], ["Nb", 0.8364, 0.7133, 0.7719], ["O", 0.9861, 0.7958, 0.7689], ["O", 0.7632, 0.3257, 0.445], ["O", 0.309, 0.6812, 0.6151], ["O", 0.8484, 0.6994, 0.6365], ["O", 0.0006, 0.5165, 0.927], ["O", 0.7305, 0.6766, 0.5771], ["Nb", 0.9873, 0.7142, 0.6737], ["O", 0.5712, 0.7946, 0.6684], ["O", 0.4321, 0.9269, 0.621], ["O", 0.5183, 0.9268, 0.4558], ["O", 0.1987, 0.0284, 0.674], ["O", 0.2416, 0.1238, 0.8848], ["Nb", 0.3477, 0.3507, 0.9479], ["Nb", 0.1904, 0.8238, 0.8495], ["Nb", 0.9015, 0.6913, 0.5862], ["O", 0.7147, 0.487, 0.5037], ["O", 0.3155, 0.8527, 0.8903], ["Nb", 0.6581, 0.1846, 0.6456], ["O", 0.4937, 0.257, 0.9593], ["O", 0.8373, 0.4566, 0.6915], ["O", 0.5053, 0.5201, 0.8123], ["O", 0.8149, 0.9307, 0.9749], ["Nb", 0.4992, 0.9311, 0.6663], ["O", 0.05, 0.576, 0.6724], ["Nb", 0.6604, 0.7365, 0.6231], ["Nb", 0.5724, 0.1229, 0.9364], ["O", 0.5015, 0.3121, 0.7658], ["O", 0.5513, 0.3164, 0.8371], ["Nb", 0.3675, 0.8005, 0.587], ["O", 0.6504, 0.6328, 0.427], ["Nb", 0.5474, 0.8681, 0.5027], ["O", 0.1217, 0.7053, 0.9605], ["O", 0.1295, 0.5327, 0.5377], ["O", 0.5944, 0.1878, 0.5981], ["Nb", 0.0571, 0.1974, 0.7785], ["O", 0.1322, 0.1281, 0.7384], ["O", 0.2005, 0.229, 0.8041], ["O", 0.6959, 0.7205, 0.8971], ["O", 0.251, 0.2338, 0.9519]]}, "definitions": "The barrier for holes is the channel's valence edge less the insulator's, and that for electrons is the insulator's conduction edge less the channel's. By our own rule, the glass's valence edge passes over one filled level for every 20 anions, which in oxides usually puts it 0.2 to 0.7 eV under the highest, and with nitrogen can put it further. Its conduction edge passes over up to as many empty levels that are spread over fewer than ten atoms.", "run_times": ["r²SCAN and HSE06 on the channel's crystal in our DFT code (8 atoms): 91 s on 16 vCPUs (AMD EPYC).", "melt, quench and vibrations of the glass with PET-MAD, 6 runs (99 atoms): 2,454 to 2,585 s each on 4 vCPUs (AMD EPYC).", "r²SCAN relaxation of the glass in our DFT code, 6 runs (99 atoms): 217 to 1,347 s each on 16 vCPUs (AMD EPYC, Intel Xeon).", "levels of the glass in our DFT code, once with HSE06 and twice with dielectric-dependent PBE0, 6 runs (99 atoms): 314 to 1,065 s each on 16 vCPUs (AMD EPYC, Intel Xeon).", "melt and quench of the insulator on the channel with PET-MAD, 10 runs (232 atoms): 1,134 to 1,478 s each on 16 vCPUs (AMD EPYC).", "r²SCAN relaxation of the stack in our DFT code, 10 runs (232 atoms): 359 to 1,336 s each on 16 vCPUs (AMD EPYC, Intel Xeon)."]}